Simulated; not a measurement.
{"material": "amorphous Ni₄₈Co₂₉B₁₂Fe₁₁", "nominal_atomic_percent": {"B": 12.0, "Co": 29.0, "Fe": 11.0, "Ni": 48.0}, "how_its_cells_were_made": "The learned potential PET-OMat-S 1.0 cooled 4 melts of about 100 atoms (starting temperature 2800 to 2900 K) at 78 to 80 K/ps, with its pressure corrected to DFT's, to 45% of their starting temperature, and then to 300 K in a few ps. VASP, in r²SCAN at one k-point, with collinear spin from a ferromagnetic start, then relaxed each glass's atoms and volume at 0 K. So fast a quench leaves more disorder than a real glass has, and the composition may really crystallise or unmix.", "cell": "Number 4 of 4. One cell's values scatter about the glass's.", "atoms_in_the_cell": {"B": 12, "Co": 30, "Fe": 11, "Ni": 49}, "structure": {"method": "A learned potential's quench, relaxed in r²SCAN by VASP.", "cubic_cell_side_angstrom": 10.179, "positions_angstrom": {"B": [[8.65, 6.61, 0.92], [8.7, 9.67, 8.02], [5.65, 6.25, 2.29], [7.04, 7.21, 8.73], [5.39, 8.86, 4.02], [9.31, 3.13, 4.73], [1.04, 6.75, 3.83], [7.05, 1.96, 6.4], [8.64, 2.46, 1.5], [0.24, 7.88, 6.39], [4.72, 5.25, 8.0], [9.69, 10.08, 2.16]], "Co": [[6.65, 5.9, 7.31], [3.1, 6.06, 4.96], [2.88, 7.62, 3.22], [0.14, 9.99, 6.59], [8.48, 7.79, 7.0], [3.82, 8.78, 5.18], [8.26, 0.42, 0.18], [7.82, 10.15, 6.15], [3.48, 3.77, 4.38], [6.12, 8.38, 5.98], [7.8, 1.35, 8.19], [2.05, 9.97, 9.01], [0.44, 6.44, 8.04], [0.53, 8.27, 2.58], [0.29, 8.62, 8.42], [1.47, 1.92, 7.36], [0.24, 9.41, 0.4], [2.97, 1.17, 1.04], [7.61, 6.25, 2.85], [4.91, 4.66, 6.01], [4.3, 7.3, 1.04], [7.92, 3.7, 7.94], [0.57, 4.03, 7.72], [5.07, 7.19, 8.95], [8.18, 4.58, 0.92], [10.07, 0.9, 8.78], [2.65, 0.13, 6.48], [7.34, 6.33, 5.18], [2.24, 8.01, 7.01], [7.42, 3.96, 5.61]], "Fe": [[5.76, 0.77, 9.12], [1.63, 0.12, 2.9], [9.48, 9.91, 4.32], [3.52, 2.39, 6.22], [4.53, 2.85, 10.11], [8.63, 5.68, 9.07], [4.38, 2.53, 2.59], [1.23, 3.57, 5.42], [9.46, 3.07, 9.61], [2.55, 7.49, 9.32], [2.61, 5.69, 7.53]], "Ni": [[5.65, 2.87, 7.64], [3.66, 1.29, 8.44], [5.68, 4.44, 1.36], [6.36, 8.95, 0.19], [3.24, 3.63, 8.17], [2.32, 8.72, 1.15], [6.73, 6.57, 0.52], [6.13, 4.68, 9.28], [9.42, 7.44, 4.64], [6.09, 8.24, 2.33], [3.49, 1.01, 4.3], [9.76, 1.84, 3.18], [2.72, 3.83, 1.26], [5.95, 4.58, 3.74], [5.55, 2.53, 4.97], [2.09, 6.26, 1.37], [5.22, 6.88, 4.2], [3.78, 5.32, 9.88], [1.93, 2.48, 2.99], [9.93, 5.99, 2.31], [8.34, 3.82, 3.12], [0.26, 3.75, 1.63], [5.85, 0.5, 3.77], [7.48, 8.68, 4.13], [8.47, 8.41, 1.84], [9.61, 5.06, 4.46], [0.35, 1.45, 1.03], [0.99, 6.11, 5.78], [9.01, 5.41, 6.68], [8.47, 8.18, 9.58], [1.17, 1.26, 5.0], [3.89, 5.43, 2.66], [1.61, 4.9, 3.37], [4.26, 9.11, 7.79], [0.26, 7.07, 0.2], [1.75, 2.51, 9.63], [9.34, 2.19, 6.45], [5.38, 0.61, 6.48], [4.06, 9.61, 2.53], [7.05, 2.59, 0.03], [1.38, 8.66, 4.86], [4.46, 6.93, 6.67], [4.13, 9.49, 10.13], [1.23, 4.92, 9.77], [6.67, 2.52, 2.44], [7.82, 0.48, 2.46], [6.75, 9.12, 8.08], [7.81, 1.77, 4.54], [5.58, 0.82, 1.26]]}}, "density": {"method": "The volume that VASP's r²SCAN gave after the learned potential's quench.", "known_error": "Against 31 measured amorphous metals it was 3% high on average, and its root-mean-square error in a change was 9%.", "g_per_cm3": 8.48}}